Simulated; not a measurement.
{"material": "amorphous SiO₂/largely crystalline HfO₂ with an oxide layer of 50% In and 50% Li, at 3.6×10¹⁴ cations/cm²", "family": "thinner and thicker dipole layers between amorphous silica and largely crystalline hafnia", "design": {"dopant": "Li", "codopant": "In", "share": 50, "cations": 4}, "added_cations_1e14_per_cm2": {"In": 1.81, "Li": 1.81}, "method": "Learned potentials made this structure. NEP89 quenched the two films, and PET-MAD relaxed them, and then, with every mass set to 25 u, melted the middle of the stack at 5000 K, held it at 3200 K for 4.5 ps, cooled it to 1400 K in 9 ps and then to 100 K, and relaxed it. r²SCAN at 500 eV (PAW, Γ point, dipole correction) then relaxed it for up to 12 steps, towards 0.12 eV/Å. Atoms tagged 0 stayed where the potentials put them, and those tagged 2 moved as one body. The undoped stacks' and crystalline oxides' values were calculated beforehand in the DFT code, with the same PAW files. A threshold shift is the vacuum step of a blank, which is the same stack with a layer of HfO₂, less this stack's. The blank's layer has as many cations as this one. What HSE06 adds to the blank is taken from a blank with eight. No cell was tested for whether bonds still join the silica to the hafnia.", "check_against_measurements": "At this dose the method failed its check. With La, Al and Y, mean shifts from the blank were 0.165 V off, where predicting no shift gives 0.166, though the three came out in the measured order. From the stack with no layer, which wasn't the check's zero, they were 0.05 V off. The measured values were interpolated or scaled from other doses, and the other elements and quantities are unchecked at this one. No measured shift was compared for In. No measured shift was compared for Li.", "limits": "There is no silicon channel, gate metal or fixed charge, and the layer was put at the interface by hand. The potentials have no explicit long-range electrostatics. PET-MAD's energies favour large dipoles more than r²SCAN's do, so it probably exaggerates differences between layers. The slab's free faces can set its gap. The melt's height is fixed by an assumed volume for each oxide, which the added thickness mostly repeats.", "note": "This is one small glass. Its step scatters from glass to glass by 0.6 to 1.2 V, depending on the layer, so only the mean of many is a prediction. A state's shares are as the DFT code divides it among the atoms, and another division would give other shares.", "zero_of_the_shifts": "The blank only adds HfO₂ to HfO₂, which should shift nothing, yet its vacuum step lies 0.21 ± 0.05 V from that of the stack with no layer, for an unknown cause. So the zero of these shifts is unsure by about that much, and those from the blank were mostly more negative than the measured ones.", "threshold_shift_of_all_cells_V": {"mean": -0.477, "standard_error": 0.083, "cells": 128, "mean_from_the_stack_with_no_layer": -0.264}, "r2SCAN": {"vacuum_step_hafnia_less_silica_eV": -0.342, "slab_gap_eV": 3.682, "highest_filled_state_shares": {"Si": 0.0, "O": 0.95, "Hf": 0.05, "In": 0.0, "Li": 0.0}, "lowest_empty_state_shares": {"Si": 0.04, "O": 0.52, "Hf": 0.11, "In": 0.33, "Li": 0.0}, "threshold_shift_V": -1.059, "largest_force_left_eV_per_angstrom": 0.087, "dopants": {"In": {"effective_coordination_number": 4.63, "oxygen_bond_angstrom": 2.118, "share_of_its_oxygens_on_Si": 0.5, "share_of_its_oxygens_on_Hf": 0.8}, "Li": {"effective_coordination_number": 3.0, "oxygen_bond_angstrom": 1.972, "share_of_its_oxygens_on_Si": 0.43, "share_of_its_oxygens_on_Hf": 0.71}}, "Si_O_Si_bridges": 43, "oxygens_on_one_Si": 11, "O_O_bonds": 0}, "structure_from_the_learned_potentials": {"cell_angstrom": [10.5, 10.5, 27.0], "elements": "Si O O Si Si Si Si O O Si Si O Si O O O O O O Si O O Si O O O O Si O Si O Si O O O O O O Si O O O Si O Si O Si Si O Si O Si Si O O Si O O O O O O O Si O Si O O O O O O O O O Hf Hf Hf O O O Hf O Hf O Hf O Hf Hf Hf O O O Hf O O Hf Hf O O Hf Hf O O O Hf O O Hf O O Hf O O O O O Hf Hf O O Hf O O Hf O O Hf Hf O O O O O O O O O O O Hf O O O In O O O O In Li Li", "tags": "00011000001101010111011001100101111101110100111110001101111001001010101012121222221222212211211211212121112211121121212211221222211121121121112211111111", "positions_angstrom": [[0.76, 0.581, 5.72], [4.452, 4.374, 7.886], [8.65, 3.185, 6.609], [1.566, 2.05, 13.69], [9.894, 3.643, 10.261], [4.683, 7.5, 6.42], [5.706, 1.906, 5.813], [0.191, 9.733, 6.427], [2.17, 0.05, 5.068], [8.631, 1.666, 6.02], [6.14, 6.922, 10.379], [4.574, 6.87, 10.048], [9.533, 9.768, 7.57], [10.05, 3.187, 16.353], [4.379, 6.017, 5.807], [0.838, 4.107, 10.845], [1.183, 1.844, 6.646], [1.527, 0.342, 10.777], [8.74, 4.177, 11.287], [6.694, 0.434, 13.561], [5.341, 3.475, 5.548], [5.586, 10.282, 9.408], [5.894, 3.328, 14.603], [3.704, 10.429, 7.323], [3.813, 7.754, 7.776], [3.077, 9.142, 9.662], [0.17, 6.772, 11.868], [9.352, 4.511, 7.213], [2.787, 3.875, 5.909], [2.306, 4.144, 11.526], [4.206, 8.718, 5.429], [7.649, 4.979, 12.232], [10.129, 10.023, 9.07], [2.411, 3.023, 12.685], [6.617, 0.284, 11.897], [4.112, 10.18, 11.679], [7.197, 1.58, 5.27], [6.316, 8.427, 11.074], [3.576, 3.404, 8.958], [7.17, 3.788, 13.278], [8.646, 0.603, 7.263], [3.501, 4.021, 10.442], [1.56, 3.396, 6.857], [2.054, 3.38, 8.402], [3.352, 7.6, 9.285], [10.443, 2.109, 13.344], [1.692, 6.915, 11.442], [2.645, 9.72, 11.121], [2.024, 6.815, 9.824], [7.62, 7.162, 7.568], [9.89, 1.242, 5.027], [4.726, 0.668, 8.353], [5.568, 9.924, 11.007], [1.654, 0.426, 13.512], [8.622, 8.436, 7.565], [10.425, 0.436, 10.402], [7.123, 6.891, 9.09], [3.972, 1.84, 9.207], [1.817, 2.471, 15.218], [9.582, 4.357, 8.809], [0.354, 4.46, 6.578], [2.19, 8.392, 11.96], [4.675, 0.869, 5.093], [4.265, 4.461, 6.262], [9.674, 10.203, 11.653], [3.661, 10.243, 5.698], [2.528, 5.663, 12.156], [8.454, 5.859, 6.984], [4.941, 4.509, 14.016], [5.608, 1.663, 7.43], [5.777, 1.68, 14.134], [6.298, 7.531, 6.681], [1.758, 10.024, 17.087], [6.5, 1.612, 21.971], [10.28, 8.546, 14.341], [5.062, 1.611, 20.445], [6.227, 1.414, 16.702], [10.317, 5.106, 20.441], [6.174, 10.36, 20.158], [8.945, 5.105, 21.909], [3.648, 6.866, 19.965], [10.312, 1.61, 20.442], [8.255, 6.224, 13.059], [5.059, 8.612, 20.451], [3.646, 10.364, 19.962], [7.647, 10.359, 21.543], [8.906, 3.351, 19.958], [3.592, 6.822, 17.736], [7.65, 6.859, 21.543], [7.65, 3.356, 21.541], [4.643, 10.478, 16.285], [2.467, 1.885, 17.844], [3.688, 8.616, 21.923], [0.601, 5.103, 16.293], [7.506, 1.831, 18.096], [8.9, 6.861, 19.958], [3.501, 0.015, 17.884], [10.163, 10.462, 13.688], [1.248, 8.611, 21.97], [10.254, 5.09, 18.215], [2.397, 6.861, 21.547], [8.715, 3.341, 17.924], [6.183, 3.359, 20.15], [6.272, 9.487, 14.154], [9.781, 6.723, 16.134], [3.816, 3.42, 17.71], [0.933, 3.358, 20.15], [6.506, 5.107, 21.971], [0.801, 1.48, 16.766], [7.186, 10.192, 16.636], [4.383, 7.147, 15.88], [2.399, 3.359, 21.544], [7.254, 3.058, 15.652], [2.629, 4.804, 16.734], [0.926, 6.861, 20.157], [4.51, 8.621, 18.181], [0.924, 10.362, 20.156], [8.56, 6.696, 17.836], [2.395, 10.362, 21.547], [8.94, 8.611, 21.913], [6.487, 5.655, 11.302], [5.871, 8.802, 16.037], [3.69, 1.611, 21.919], [3.655, 3.357, 19.962], [10.083, 6.597, 13.772], [6.175, 6.862, 20.159], [1.253, 5.108, 21.97], [10.311, 8.612, 20.443], [5.066, 5.108, 20.446], [10.098, 4.725, 14.454], [7.638, 4.966, 17.875], [9.815, 8.539, 18.137], [8.896, 10.362, 19.956], [4.66, 5.157, 18.341], [4.903, 1.607, 18.312], [6.5, 8.61, 21.973], [10.205, 0.119, 15.765], [9.957, 1.992, 10.163], [1.248, 1.614, 21.971], [8.243, 0.828, 13.874], [0.379, 8.604, 16.496], [10.165, 1.666, 18.373], [3.694, 5.11, 21.915], [8.94, 1.606, 21.916], [3.441, 5.639, 14.69], [7.079, 7.566, 16.965], [1.734, 7.271, 17.247], [4.907, 3.043, 16.074], [1.514, 6.258, 14.695], [8.915, 3.022, 14.372], [8.117, 9.192, 11.481], [8.485, 0.03, 18.103]]}, "structure_after_r2SCAN": {"cell_angstrom": [10.5, 10.5, 27.0], "elements": "Si O O Si Si Si Si O O Si Si O Si O O O O O O Si O O Si O O O O Si O Si O Si O O O O O O Si O O O Si O Si O Si Si O Si O Si Si O O Si O O O O O O O Si O Si O O O O O O O O O Hf Hf Hf O O O Hf O Hf O Hf O Hf Hf Hf O O O Hf O O Hf Hf O O Hf Hf O O O Hf O O Hf O O Hf O O O O O Hf Hf O O Hf O O Hf O O Hf Hf O O O O O O O O O O O Hf O O O In O O O O In Li Li", "tags": "00011000001101010111011001100101111101110100111110001101111001001010101012121222221222212211211211212121112211121121212211221222211121121121112211111111", "positions_angstrom": [[0.76, 0.581, 5.72], [4.452, 4.374, 7.886], [8.65, 3.185, 6.609], [1.606, 2.228, 13.644], [9.913, 3.703, 10.269], [4.683, 7.5, 6.42], [5.706, 1.906, 5.813], [0.191, 9.733, 6.427], [2.17, 0.05, 5.068], [8.631, 1.666, 6.02], [6.147, 7.048, 10.385], [4.574, 7.041, 10.1], [9.533, 9.768, 7.57], [10.069, 3.489, 16.284], [4.379, 6.017, 5.807], [0.864, 4.189, 10.812], [1.183, 1.844, 6.646], [1.531, 0.432, 10.735], [8.774, 4.293, 11.279], [6.696, 0.711, 13.473], [5.341, 3.475, 5.548], [5.614, 10.295, 9.381], [5.919, 3.617, 14.529], [3.704, 10.429, 7.323], [3.813, 7.754, 7.776], [3.076, 9.261, 9.608], [0.176, 6.949, 11.797], [9.352, 4.511, 7.213], [2.787, 3.875, 5.909], [2.334, 4.26, 11.481], [4.206, 8.718, 5.429], [7.684, 5.154, 12.168], [10.145, 10.067, 9.054], [2.488, 3.152, 12.636], [6.63, 0.483, 11.814], [4.136, 10.284, 11.636], [7.197, 1.58, 5.27], [6.368, 8.54, 11.103], [3.58, 3.414, 8.955], [7.2, 4.019, 13.248], [8.646, 0.603, 7.263], [3.528, 4.104, 10.402], [1.56, 3.396, 6.857], [2.054, 3.38, 8.402], [3.354, 7.709, 9.284], [10.488, 2.34, 13.279], [1.702, 7.038, 11.399], [2.668, 9.83, 11.079], [2.021, 6.925, 9.783], [7.62, 7.162, 7.568], [9.89, 1.242, 5.027], [4.726, 0.668, 8.353], [5.605, 10.031, 10.998], [1.663, 0.604, 13.466], [8.622, 8.436, 7.565], [10.428, 0.504, 10.372], [7.106, 6.958, 9.084], [3.98, 1.852, 9.21], [1.835, 2.673, 15.159], [9.582, 4.357, 8.809], [0.354, 4.46, 6.578], [2.25, 8.495, 11.917], [4.675, 0.869, 5.093], [4.265, 4.461, 6.262], [9.667, 10.308, 11.629], [3.661, 10.243, 5.698], [2.532, 5.781, 12.098], [8.454, 5.859, 6.984], [4.984, 4.819, 13.943], [5.608, 1.663, 7.43], [5.793, 1.965, 14.042], [6.298, 7.531, 6.681], [1.731, 10.304, 17.025], [6.44, 1.952, 21.872], [10.265, 8.807, 14.26], [5.002, 1.951, 20.346], [6.212, 1.718, 16.631], [10.257, 5.446, 20.342], [6.114, 10.7, 20.06], [8.884, 5.445, 21.81], [3.588, 7.206, 19.867], [10.252, 1.95, 20.344], [8.271, 6.456, 12.914], [4.999, 8.952, 20.352], [3.586, 10.704, 19.864], [7.587, 10.699, 21.444], [8.846, 3.691, 19.859], [3.564, 7.143, 17.645], [7.59, 7.199, 21.445], [7.59, 3.696, 21.442], [4.611, 10.803, 16.187], [2.436, 2.193, 17.771], [3.628, 8.956, 21.824], [0.594, 5.427, 16.227], [7.47, 2.148, 18.031], [8.84, 7.201, 19.86], [3.472, 0.337, 17.791], [10.162, 10.708, 13.637], [1.188, 8.951, 21.872], [10.21, 5.408, 18.12], [2.337, 7.201, 21.449], [8.672, 3.662, 17.822], [6.123, 3.699, 20.051], [6.262, 9.766, 14.062], [9.739, 7.017, 16.02], [3.797, 3.724, 17.618], [0.873, 3.698, 20.051], [6.445, 5.447, 21.872], [0.777, 1.763, 16.713], [7.158, 10.499, 16.538], [4.345, 7.467, 15.783], [2.339, 3.699, 21.446], [7.274, 3.335, 15.595], [2.614, 5.069, 16.602], [0.866, 7.201, 20.058], [4.476, 8.942, 18.078], [0.864, 10.702, 20.058], [8.519, 7.014, 17.737], [2.335, 10.702, 21.448], [8.88, 8.951, 21.815], [6.478, 5.747, 11.255], [5.823, 9.118, 15.957], [3.63, 1.951, 21.821], [3.595, 3.697, 19.863], [10.072, 6.855, 13.704], [6.115, 7.202, 20.061], [1.193, 5.448, 21.872], [10.251, 8.952, 20.344], [5.006, 5.448, 20.348], [10.108, 4.992, 14.379], [7.598, 5.291, 17.788], [9.788, 8.849, 18.034], [8.836, 10.702, 19.858], [4.603, 5.48, 18.238], [4.868, 1.931, 18.215], [6.44, 8.95, 21.875], [10.179, 0.399, 15.691], [9.959, 2.059, 10.154], [1.188, 1.954, 21.873], [8.247, 1.1, 13.774], [0.359, 8.889, 16.411], [10.107, 1.977, 18.279], [3.634, 5.45, 21.817], [8.88, 1.946, 21.817], [3.448, 5.923, 14.612], [7.043, 7.883, 16.867], [1.681, 7.5, 17.141], [4.915, 3.352, 15.98], [1.509, 6.556, 14.584], [8.963, 3.266, 14.325], [8.12, 9.269, 11.616], [8.462, 0.376, 18.007]]}, "run_times": ["melt and quench of 2 cells with the learned potential PET-MAD, 64 runs (152 atoms): 3,425 to 6,943 s each on 4 vCPUs (AMD EPYC, Intel Xeon).", "r²SCAN relaxation, 128 runs (152 atoms): 103 to 882 s each on 16 vCPUs (AMD EPYC, Intel Xeon).", "HSE06 single point, 4 runs (152 atoms): 341 to 690 s each on 16 vCPUs (AMD EPYC, Intel Xeon)."]}